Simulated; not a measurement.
{"material": "amorphous Sb₂₇Si₁₉Se₅₄", "nominal_atomic_percent": {"Sb": 27.0, "Se": 54.0, "Si": 19.0}, "how_its_cells_were_made": "A learned potential (a NEP) cooled 6 melts of about 100 atoms (starting temperature 1200 K) at 0.7 K/ps, under 0.3 GPa, and another, PET-MAD, annealed them. VASP, in r²SCAN+rVV10 without spin, then relaxed each glass's atoms and volume at 0 K. The melts were cooled under a load, which was chosen to bring six trial glasses near their measured densities. So fast a quench leaves more disorder than a real glass has, and the composition may really crystallise or unmix.", "cell": "Number 6 of 6. One cell's values scatter about the glass's.", "atoms_in_the_cell": {"Sb": 28, "Se": 55, "Si": 19}, "structure": {"method": "A learned potential's quench, last relaxed in r²SCAN+rVV10 by our DFT code.", "cubic_cell_side_angstrom": 14.858, "positions_angstrom": {"Sb": [[13.47, 1.17, 11.92], [8.5, 3.72, 7.4], [14.15, 2.15, 14.54], [11.91, 14.05, 6.27], [5.64, 6.62, 4.63], [9.73, 10.07, 1.61], [1.11, 1.8, 10.76], [8.84, 1.63, 5.39], [11.12, 4.87, 7.38], [8.75, 2.7, 10.19], [1.59, 8.42, 9.93], [9.75, 13.89, 0.53], [13.07, 3.19, 6.18], [5.63, 12.15, 9.84], [9.78, 7.61, 9.49], [6.83, 13.75, 0.41], [1.36, 13.85, 5.99], [11.53, 1.12, 9.78], [11.57, 1.42, 4.47], [11.35, 3.99, 10.09], [9.28, 9.63, 11.52], [2.17, 5.8, 7.26], [1.65, 3.25, 13.25], [13.62, 0.91, 7.86], [8.75, 12.25, 6.01], [9.33, 14.65, 7.51], [6.81, 4.43, 11.44], [5.21, 5.44, 1.11]], "Se": [[14.15, 7.21, 9.54], [9.44, 0.22, 13.02], [7.38, 6.83, 8.87], [6.16, 0.35, 2.5], [4.94, 12.27, 12.32], [6.14, 8.87, 5.88], [2.6, 5.42, 1.37], [5.83, 7.69, 2.27], [6.77, 2.94, 13.6], [14.45, 13.31, 4.12], [8.18, 6.05, 5.22], [11.9, 11.12, 2.67], [8.14, 6.48, 12.53], [11.88, 9.33, 11.63], [9.68, 8.99, 7.26], [1.9, 11.32, 6.03], [3.34, 1.09, 13.78], [3.3, 12.87, 0.58], [2.21, 2.43, 6.91], [0.08, 14.72, 0.56], [14.28, 5.12, 12.81], [13.33, 9.93, 5.76], [6.44, 11.7, 2.0], [4.47, 3.33, 3.98], [9.24, 2.13, 1.4], [3.66, 13.57, 8.82], [10.81, 7.74, 4.02], [9.81, 11.97, 10.41], [2.45, 6.13, 10.77], [8.81, 5.67, 1.69], [14.86, 11.04, 0.68], [2.59, 9.56, 13.47], [0.07, 3.72, 9.36], [12.22, 4.96, 1.73], [3.21, 14.63, 4.31], [14.24, 7.99, 2.74], [1.37, 13.07, 12.25], [6.87, 14.41, 10.19], [4.72, 5.13, 7.6], [9.43, 11.51, 14.32], [5.22, 8.66, 11.04], [2.21, 6.4, 4.69], [13.49, 12.5, 10.0], [11.09, 8.27, 0.25], [6.21, 12.83, 5.6], [1.03, 2.82, 3.53], [9.24, 13.34, 3.68], [2.67, 8.31, 7.59], [10.48, 3.86, 13.48], [6.36, 9.36, 14.25], [5.76, 1.37, 7.01], [4.51, 6.15, 13.56], [2.8, 9.67, 2.37], [4.34, 2.35, 10.02], [12.45, 12.53, 13.34]], "Si": [[11.85, 11.58, 11.33], [2.55, 4.53, 3.44], [4.28, 2.93, 7.79], [2.25, 10.85, 0.48], [0.55, 9.95, 2.62], [10.8, 6.78, 1.93], [8.93, 2.23, 13.94], [14.02, 13.52, 12.01], [12.56, 9.19, 3.72], [6.93, 13.33, 3.51], [5.15, 0.42, 9.03], [2.79, 1.94, 4.7], [4.71, 10.06, 12.8], [1.96, 14.25, 14.17], [0.22, 5.52, 10.78], [7.86, 7.69, 6.79], [10.27, 4.12, 0.88], [6.16, 7.56, 12.87], [0.09, 11.13, 4.64]]}}, "density": {"method": "The volume that VASP's r²SCAN+rVV10 gave after the learned potential's quench.", "known_error": "It was about 4% under the measured density in 32 chalcogenide glasses and films.", "g_per_cm3": 4.19}, "thermal_conductivity": {"method": "Calculated by the harmonic theory of Allen and Feldman, in r²SCAN+rVV10 without spin, by our plane-wave PAW DFT code. That relaxed the cell's atoms again at its volume, to 0.003 eV/Å, and found its force constants by perturbation theory, at 300 eV and Γ. They were interpolated to 4×4×4 wavevectors, with the long-ranged forces of the Born charges. A mode's diffusivity sums its couplings to the others by the heat flux, and we gave that sum's delta function a Gaussian's standard deviation of 0.42 meV, which is four spacings of the lower half of the modes. The modes have Bose–Einstein statistics, and the structure is frozen at every temperature. Anharmonicity, the long free paths of sound waves, any electrons' heat and a film's interfaces are left out.", "known_error": "It usually reads low, and it failed its check on changes. For about 35 chalcogenide glasses and films at room temperature, it gave a median of about 0.75 of the measured value, and 0.6 to 1.15 for eight in ten. Most bulk selenides read about 0.7, as did Ge₂Sb₂Te₅, the best-measured film, while one laboratory's films and two Te-rich glasses mostly read high. It followed the changes among bulk Ge–Ga–Se glasses, but among like tellurides it did worse than assuming none. Other temperatures are unchecked, and many such glasses soften or crystallise below 600 K.", "at_300_k_w_per_m_k": 0.113, "along_x_y_and_z_at_300_k_w_per_m_k": [0.101, 0.126, 0.111], "by_temperature_w_per_m_k": {"100 K": 0.101, "150 K": 0.107, "200 K": 0.11, "250 K": 0.112, "300 K": 0.113, "400 K": 0.114, "500 K": 0.115, "600 K": 0.115}}, "dielectric_response": {"method": "Perturbation theory in r²SCAN+rVV10 by our DFT code, on one shifted k-point, with the ions' part from the harmonic modes at Γ. One soft mode can dominate that part in a cell.", "known_error": "These weren't checked against measurements, and defect levels in a quenched cell's gap can inflate them. In 99 chalcogenide cells the electronic constant was a median 6% above that of a method in VASP, and the static one 9%.", "electronic_dielectric_constant": 7.11, "static_dielectric_constant": 9.78, "mean_born_charges_e": {"Sb": 1.14, "Se": -1.35, "Si": 2.22}}, "run_times": ["r²SCAN+rVV10 relaxation, perturbation theory with a field and Allen–Feldman sums in our DFT code (102 atoms): 1,039 s on 16 vCPUs (AMD EPYC)."]}